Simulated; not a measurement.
{"formula": "CrOSe", "space_group": "C2/m", "property": "orbital make-up of the electronic states", "method": {"name": "r²SCAN, with Löwdin's projections of the states", "program": "our DFT code", "known_error": "In our tests on 61 crystals, our DFT code and VASP agreed within 0.05 eV on a centre and 1 point on a share nine times in ten, but another choice of orbitals often changes a share by 10 to 60% of itself, and typically moves a centre by 0.1 eV, or by 0.3 for an early metal's d and 0.7 for a metal's p."}, "notes": ["Our DFT code projects the states on free atoms' orbitals, made orthogonal by Löwdin's method, and our own script averages over energy, so counts and shares are approximate.", "A shell's centre is the mean energy of the middle 80% of its filled states, over all its element's atoms, and its marks are the means around their 10% and 90% points. Its count includes its share of the bonds, so a formally empty shell has one too.", "What a shell has below the lowest energy that is counted, as in the 2s bands of N, O and F, is left out, so its count can be short.", "Energies are from the valence-band top, and states are counted down to −12 eV. A shell may have gaps between its marks, so its centre is a mean and needn't be a level. Weight in a distant band can pull a mark far out, and the centre too.", "The shares of the highest filled and the lowest empty state are means over any states that are degenerate with them. Those within 0.3 eV can differ, since a flatter band nearby can outweigh that state.", "The rest of the states lies in shells that aren't named, such as most elements' outer s, or in no orbital, as between the atoms. Most metals' empty p shells aren't projected on, so their neighbours' counts and shares take in part of that weight.", "These states are calculated without spin–orbit coupling, which would split Se 4p.", "The remaining notes are on the crystal's structure and ground state.", "r²SCAN can choose the wrong magnetic order, or give one to a crystal that really has none."], "caution": "The crystal's structure or ground state is in some doubt; see the notes after the results.", "values": {"filled_shells": {"Cr 3d": {"electrons_per_atom": 4.3, "centre_eV": -2.34, "lower_mark_eV": -5.6, "upper_mark_eV": -0.7}, "O 2p": {"electrons_per_atom": 5.0, "centre_eV": -4.63, "lower_mark_eV": -6.4, "upper_mark_eV": -1.9}, "Se 4p": {"electrons_per_atom": 4.2, "centre_eV": -2.96, "lower_mark_eV": -5.5, "upper_mark_eV": -0.7}}, "shares_within_0.3_eV_of_the_valence_band_top_percent": {"Se 4p": 47, "Cr 3d": 32, "O 2p": 19, "the rest": 3}, "shares_within_0.3_eV_of_the_conduction_band_bottom_percent": {"Cr 3d": 49, "Se 4p": 37, "O 2p": 3, "the rest": 11}, "shares_of_the_highest_filled_state_percent": {"Se 4p": 51, "Cr 3d": 27, "O 2p": 21, "the rest": 2}, "shares_of_the_lowest_empty_state_percent": {"Cr 3d": 53, "Se 4p": 34, "O 2p": 1, "the rest": 11}}, "structure": {"cell": {"a": 14.544, "b": 3.382, "c": 3.894, "beta": 102.95}, "sites": [["Cr", "4i", 0.1925, 0, 0.1993], ["O", "4i", 0.2216, 0, 0.7265], ["Se", "4i", 0.431, 0, 0.7735]], "relaxed_in": "r²SCAN", "starting_structure": "a calculated one from the Alexandria database"}, "ground_state": {"method": "r²SCAN", "program": "our DFT code", "energy_above_hull_meV_per_atom": 190, "magnetic_order": "antiferromagnetic"}, "notes_on_the_results": {"notes": ["The remaining notes are on the crystal's structure and ground state.", "Without a U, the gap in r²SCAN of a compound with moments on an open d shell can be several times too narrow."]}, "run_times": {"this_property": ["Our DFT code, r²SCAN single point with density of states (6 atoms, 448 k-points, 4,335-point k-mesh for the density of states, spin-polarised): 79 s on 16 vCPUs (AMD EPYC)."]}}